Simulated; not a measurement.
{"formula": "BaRuSnP", "space_group": "P4/nmm", "property": "plasma frequency and Fermi velocity", "method": {"name": "r²SCAN+rVV10", "program": "The DFT code and BoltzTraP2 26.3.1", "known_error": "In our tests on 28 metals, its plasma frequencies missed the measured ones by 13% in the median and were mostly too high, most of all in the magnets Fe and FeSn, at 1.7 and 2.6 times the measured."}, "notes": ["BoltzTraP2 interpolated the bands from 1632 irreducible k-points. The sums over the Fermi surface are at 300 K, without spin–orbit coupling. The plasma frequency is Drude's, unscreened. All electrons are taken to have one mean free path λ, which isn't calculated. Correlations that make electrons heavier are left out."], "structure": {"origin_choice": 2, "cell": {"a": 4.109, "c": 11.922}, "sites": [["Ba", "2c", 0.25, 0.25, 0.2384], ["Ru", "2a", 0.75, 0.25, 0], ["Sn", "2b", 0.75, 0.25, 0.5], ["P", "2c", 0.25, 0.25, 0.9063]], "relaxed_in": "r²SCAN+rVV10", "starting_structure": "a calculated one from the Alexandria database"}, "values": {"plasma_frequency_eV": 5.07, "rms_fermi_velocity_1e5_m_per_s": 8.51, "resistivity_times_mean_free_path_1e-16_ohm_m2": 19.5, "lowest_plasma_frequency_eV": 1.39, "highest_plasma_frequency_eV": 6.13, "resistivity_times_mean_free_path_along_best_axis_1e-16_ohm_m2": 13.8, "resistivity_times_mean_free_path_along_worst_axis_1e-16_ohm_m2": 110}, "ground_state": {"method": "r²SCAN+rVV10", "program": "dft", "energy_above_hull_meV_per_atom": 112, "magnetic_order": "none"}, "notes_on_the_results": {"notes": ["The plasma frequency is 6.13 eV in the ab plane and 1.39 along c, with a root mean square of 5.07. On their own k-mesh, these sums have 0.34 states per eV and atom at the Fermi level.", "The resistivity times λ is 13.8 × 10⁻¹⁶ Ω m² in the ab plane and 110 along c, with a harmonic mean of 19.5."]}, "run_times": {"this_property": ["r²SCAN+rVV10 single point with band energies (8 atoms, 256 k-points, bands at 50 k-points): 20 s on 4 vCPUs (Intel Xeon).", "r²SCAN+rVV10 single point with band energies, 8 runs (8 atoms, 256 k-points): from 8 s (bands at 112 k-points) to 82 s (bands at 1,632 k-points) on 16 vCPUs (Intel Xeon), summing to 3.5 min.", "BoltzTraP2, band interpolation and Boltzmann transport, 5 runs (8 atoms, 6 bands): from 5 s (50 irreducible k-points) to 24 s (1,632 irreducible k-points) on 4 vCPUs (AMD EPYC), summing to 53 s.", "Together these used 61 vCPU-minutes."]}}